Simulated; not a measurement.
{"formula": "Hf5Co6Zn", "space_group": "Immm", "property": "magnetic ground state among collinear orders", "method": {"name": "r²SCAN", "program": "dft", "known_error": "On metals of V to Ni other than oxides and halides in our tests, it told rightly whether a magnet has a net moment or is an antiferromagnet in 82 of 96, made strong magnets' net moments 14% too large on average, and gave moments to 13 of 22 that have no magnetic order. Its competing phases and elements may have used any of our builds. Put on one zero, their energies agreed within 0.13 meV per atom in nine of ten, but about one magnetic run in fifty ended in another state."}, "notes": ["The moments are spins alone, and a site's is that within a sphere whose radius is about 0.4 of its atom's shortest bond.", "A label such as Hf1 counts that element's sites, in the structure's order.", "The values with spin–orbit coupling rest on a further run, with no atom moved and the spins started along c. All the others leave it out.", "The polarisation is averaged over about 0.1 eV.", "Moments that are too large can reverse the polarisation's sign, as they do in iron.", "r²SCAN puts the magnetic metals Cr, Fe and Co too low in energy beside many of their compounds, so one that has been made can seem unstable, most of all where that element is among its competing phases.", "In our tests r²SCAN made most magnetic metals' net moments too large, a few by over half. A weak moment can be several times too large, and even a large one may not be real."], "caution": "Some of these results are doubtful; see the notes after them.", "structure": {"cell": {"a": 4.393, "b": 6.254, "c": 13.207}, "sites": [["Hf", "2a", 0, 0, 0], ["Hf", "4i", 0, 0, 0.3439], ["Hf", "4j", 0.5, 0, 0.1696], ["Co", "4h", 0, 0.2618, 0.5], ["Co", "8l", 0, 0.2454, 0.1692], ["Zn", "2d", 0.5, 0, 0.5]], "relaxed_in": "r²SCAN", "starting_structure": "a calculated one from the Alexandria database"}, "values": {"magnetic_order": "ferromagnetic", "kind_of_order_is_decided_in_this_method": true, "net_moment_μB_per_formula_unit": 4.17, "magnetisation_T": 0.27, "site_moments_μB": {"Hf1": -0.19, "Hf2": -0.21, "Hf3": -0.21, "Co1": 1.13, "Co2": 1.22, "Zn": -0.05}, "spin_polarisation_at_fermi_level_percent": 71, "with_spin_orbit": {"sizes_of_spin_moments_μB": {"Hf": 0.2, "Co": 1.18}, "net_spin_moment_μB_per_formula_unit": 4.2}, "without_it_on_the_same_k_points": {"sizes_of_spin_moments_μB": {"Hf": 0.21, "Co": 1.18}, "net_spin_moment_μB_per_formula_unit": 4.19}, "list_of_orders": [{"order": "parallel spins", "energy_meV_per_magnetic_atom": 0}, {"order": "spins opposed in none of the Co1–Co1 pairs at 2.98 Å, 2/3 of the Co2–Co2 pairs at 3.07 Å and 1/3 of the Co1–Co2 pairs at 4.36 Å", "energy_meV_per_magnetic_atom": 40}, {"order": "spins opposed in none of the Co1–Co1 pairs at 2.98 Å, 1/3 of the Co2–Co2 pairs at 3.07 Å and 2/3 of the Co1–Co2 pairs at 4.36 Å", "energy_meV_per_magnetic_atom": 69}, {"order": "spins opposed in all of the Co1–Co1 pairs at 2.98 Å, 1/3 of the Co2–Co2 pairs at 3.07 Å and 2/3 of the Co1–Co2 pairs at 4.36 Å", "energy_meV_per_magnetic_atom": 74}]}, "ground_state": {"method": "r²SCAN", "program": "dft", "energy_above_hull_meV_per_atom": 10}, "notes_on_the_results": {"notes": ["By their coarse meshes of k-points, the list's energies can be several meV off.", "This is the lowest state found from 19 collinear starts. The list's distances and energies, per Co, are from rougher runs with fewer k-points, on the structure relaxed from parallel spins. With the two compared states relaxed and with the full k-points, the best other state of short period (spins opposed in none of the Co1–Co1 pairs at 2.98 Å, 1/3 of Co2–Co2 at 3.07 Å and 2/3 of Co1–Co2 at 4.36 Å) lies 66 meV per Co higher. An order that turns over less often, as with two layers up and two down, or unevenly, as with one spin in four, lies closer to parallel spins, at +36 meV per Co with the full k-points, but isn't counted as the best other state. The list leaves out further states, from +75 up.", "It isn't a half-metal: the minority spin has a gap of 0.11 eV, but the Fermi level lies 0.27 eV below it."]}}